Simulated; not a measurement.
{"formula": "La3AgSiSe7", "space_group": "P6_3", "property": "point defect", "of": {"defect": "N on Se's site", "site": ["Se", "6c", 0.1125, 0.5884, 0.7249]}, "method": {"name": "DD-RSH-CAM supercell at one k-point, with the atoms held where r²SCAN left them after a search in PBEsol, and corrected for its size", "program": "VASP 6.6.1, with our DFT code for the band gap and the permittivities, and pydefect 0.10.1 for the correction", "known_error": "Four deep acceptors' levels were 0.4 to 1.2 eV deeper than measured."}, "notes": ["VASP then ran DD-RSH-CAM on four of the defect's structures and on the perfect cell, with the atoms held. Those are the states that were stable in r²SCAN or might become so, and the hybrid hasn't tested any other charge. The valence-band top is the perfect cell's highest level, moved by r²SCAN's step from its k-point to the true top, and the gap of 2.5 eV is DD-RSH-CAM's by our DFT code. DD-RSH-CAM's share of exact exchange falls from 100% at short range to 13% at long range, which is the inverse of the crystal's electronic permittivity, and is half way between at 0.4 Å.", "Only the nearest neighbours are listed, so longer bonds may be left out.", "The remaining notes are on the crystal's structure and ground state.", "r²SCAN puts Cu's and Ag's filled d levels too high, so such a compound's gap is typically 0.6 to 1.1 eV too narrow, and can close."], "caution": "Some of these results are doubtful; see the notes after them.", "values": {"host_band_gap_eV": 2.53, "stable_charges": null, "transition_levels": [{"charges": "+3/+1", "above_valence_band_eV": null, "below_conduction_band_eV": null}, {"charges": "+1/-1", "above_valence_band_eV": null, "below_conduction_band_eV": null}]}, "structure": {"cell": {"a": 10.9, "c": 6.103}, "sites": [["Ag", "2a", 0, 0, 0], ["La", "6c", 0.1247, 0.3578, 0.4606], ["Si", "2b", "1/3", "2/3", 0.8696], ["Se", "2b", "1/3", "2/3", 0.2381], ["Se", "6c", 0.0916, 0.266, 0.9745], ["Se", "6c", 0.1125, 0.5884, 0.7249]], "relaxed_in": "r²SCAN", "starting_structure": "a measured one from the Crystallography Open Database"}, "ground_state": {"method": "r²SCAN", "program": "our DFT code", "energy_above_hull_meV_per_atom": 0, "magnetic_order": "none"}, "notes_on_the_results": {"notes": ["Charges from +3 to −1 were calculated, in a supercell of 48 atoms whose images lie 10.9 Å apart. There, at one mean-value k-point, away from Γ, VASP relaxed 17 defect structures with PBEsol, and then, with r²SCAN, the best at each charge that the defect held. A relaxation stops, often at its first step in the second functional, once it is predicted to gain under 4 meV more in the first or 8 meV in the second, and that gain is counted. One that runs out of steps may have up to 50 meV left. The size correction (after Kumagai and Oba) uses a static permittivity of 15.5 to 16.1 by axis. Of three sites it is on the one that is lowest at a charge of −1, by 0.28 and 1.44 eV in PBEsol. Its other charges were started only there, and on another site its levels may differ.", "As the Fermi level rises through the gap, the defect's charge seems to go from +3 to +1, then −1. (+3/+1) isn't settled, and came out 0.15 eV above the valence-band top and 2.38 eV below the conduction-band bottom. It takes more than one electron at once, but there the charge +2 lies 0.09 eV higher, so near that a negative U isn't shown. (+1/−1) isn't settled: at a charge of 0, the search for a trapped hole found only one that has at most a quarter of its orbital on any one atom, and whose depth this method can't give. Such a carrier can still be a small polaron that one atom shares with its neighbours. By r²SCAN or r²SCAN+rVV10, with the self-interaction taken out, most that we examined had over two thirds of their orbital on seven atoms. Whatever that state's energy, the charges +1 and −1 cross 0.69 eV above the valence-band top and 1.84 eV below the conduction-band bottom, so the acceptor level is at least that deep. The charge of +1 may not be stable at all, since the state at a charge of 0 may lie lower.", "Counting from the valence-band top, the study from r²SCAN's energies, in HSE06's gap of 2.4 eV, has (+1/−1) unsettled at 0.34 eV.", "At a charge of −1, it has 1 Si at 1.69 Å and 2 La at 2.36 to 2.43 Å, where Se had 1 Si at 2.29 Å and 3 La at 3.05 to 3.26 Å (of which 1 La is now 4.07 Å away), and lies 0.7 Å off the site. At a charge of +1, it has 1 Si at 1.77 Å, 1 Se at 1.96 Å and 2 La at 2.64 to 2.79 Å, where Se had 1 Si at 2.29 Å and 3 La at 3.05 to 3.26 Å (of which 1 La is now 4.48 Å away), and lies 1.4 Å off the site, and one Se atom has moved 0.7 Å towards the defect's site. At a charge of +3, it has 1 Si at 1.74 Å, 1 Se at 1.95 Å and 2 La at 2.62 to 2.70 Å, where Se had 1 Si at 2.29 Å and 3 La at 3.05 to 3.26 Å (of which 1 La is now 4.85 Å away), and lies 1.6 Å off the site, and one Se atom has moved 1.3 Å towards the defect's site, and two Se have formed a bond of 2.48 Å.", "Much of the conduction-band bottom lies on La, whose 4f levels r²SCAN misplaces, so the defect's levels are less sure than usual. That near the valence-band top, and at so high a charge, (+3/+1) may not lie in the gap at all, given the error of the correction for the cell's size.", "The remaining notes are on the crystal's structure and ground state.", "Its volume ends 8% larger than in the measured structure from which it began, which is beyond the usual error."]}, "run_times": {"this_property": ["Our DFT code, r²SCAN DFPT permittivity and Born charges with their ground state (24 atoms, 45 k-points, further k-points of its own for the field's response): 64 s on 16 vCPUs (AMD EPYC).", "Our DFT code, RPA@r²SCAN dielectric matrix at one q-point with its ground state (24 atoms, 2 k-points, 2,620 empty bands, 100 eV screening cutoff): 6.3 min on 16 vCPUs (Intel Xeon).", "Our DFT code, DD-RSH-CAM single point (24 atoms, 36 k-points): 5.6 min on 32 vCPUs (Intel Xeon).", "Our DFT code, DD-RSH-CAM's screened stand-in single point with band energies (24 atoms, 36 k-points, bands at 2 k-points): 11 min on 32 vCPUs (Intel Xeon).", "Our DFT code, r²SCAN single point (24 atoms, 36 k-points): 45 s on 4 vCPUs (Intel Xeon).", "Our DFT code, HSE06 single point with band energies (24 atoms, 36 k-points, bands at 2 k-points): 6.8 min on 32 vCPUs (Intel Xeon).", "Our DFT code, r²SCAN single point with band energies (24 atoms, 45 k-points, bands at 4 k-points): 52 s on 4 vCPUs (Intel Xeon).", "Our DFT code, r²SCAN DFPT Γ-point phonons, permittivity and Born charges with their ground state (24 atoms, 45 k-points, further k-points of its own for the field's response): 3.1 min on 16 vCPUs (AMD EPYC).", "pydefect, finite-size charge corrections, 31 runs: 1 to 4 s each on 4 vCPUs (AMD EPYC), summing to 72 s.", "Its runs, timed or not, include those on the perfect crystal, and the semilocal search for the defect's structures."]}}